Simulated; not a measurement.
{"material": "HfO2 with Sr on 3.12% of the cation sites and compensating vacancies on 1.56% of the O sites, as a (001) film at 0% biaxial strain", "wanted": "its permittivity, stiffness and piezoelectric constants", "series": ["Fluorite oxides with 1 Sr on cation sites and 1 anion vacancy, in a cell of 32 formula units, as a (001) film at 0% strain: the host changes", "HfO2 with 1 X on cation sites and 1 anion vacancy, in a cell of 32 formula units, as a (001) film at 0% strain: the element X changes", "HfO2 with n Sr on cation sites and n anion vacancies, in a cell of 32 formula units, as a (001) film at 0% strain: the number n changes", "HfO2 with 1 Sr on cation sites and 1 anion vacancy, in a cell of 32 formula units, as a (001) film: the strain changes"], "method": "Plane-wave PAW DFT in our DFT code, at 0 K, in a neutral periodic cell of 32 formula units, Hf31SrO63, with a smooth cutoff centred at 570 eV (510 in HSE06). Structures were searched with the learned potential PET-MAD, and relaxed on the forces of r²SCAN+rVV10. The cations are in one fixed quasi-random arrangement. Vacancies and guest anions are on the lowest sites that a search of each stress-free phase found. The search for the tetragonal phase leans against forms in which Hf and Zr lose their eighth bond, so such a form can lie lower. The film is a bulk cell with no surfaces, whose plane is held at this strain from the same composition's stress-free polar phase (positive is tensile). It can stretch and shear out of that plane. The other phases are clamped to that plane, each in the lowest of the orientations that fit it best. One that wasn't found may last in an orientation that fits less well. Values in r²SCAN, PBEsol and LDA are each relaxed again in that functional, on its own lattice. Gaps are between the last filled and the first empty level on four k-points that include Γ, after a search for lower electronic states, and HSE06's are on the r²SCAN+rVV10 structures. Optical permittivities and Born charges are by perturbation theory, on k-points that our DFT code refines. The ions' harmonic response, the stiffness and the Berry phases are by finite differences on the k-point (¼, ¼, ¼).", "definitions": "Permittivities are relative and at fixed strain, stiffnesses are at fixed field, and piezoelectric constants are the proper ones. All are those of one domain, with no part from moving walls, hopping defects or a change of phase. Axes 1, 2 and 3 are x, y and z, which lie along or near each cell's a, b and c. In the polar phase a is the long axis, and c points along the polarisation as counted from the fluorite structure. The tetragonal phase has a cell like the fluorite's, and its fourfold axis is that of its largest shift, which is usually a. d33f is along the normal of the film, with the plane across it clamped. A mean is a third of the trace. Stiffnesses are the slopes of the stress in the strained state, and C13 is that of σ3. The effective polar frequency is that at which one vibration with all the Born charges' strength would give the ions' part of the permittivity. The shifts are means along axis 3, for a field or a strain along it, and linearity is tested only there. Coordinations are Hoppe's effective ones.", "known_errors": ["Mean errors of r²SCAN+rVV10 against measurements at room temperature, with marks that were set beforehand: monoclinic and polar fluorites' static permittivity, 17% on 4 values (mark 25%); bulk yttria-stabilised zirconia's static permittivity, 21% on 4 values (mark 20%) and 44% on 1 change with doping, which misses; doped tetragonal and cubic films' static permittivity, 41% on 6 values (mark 25%), which misses; yttria-stabilised zirconia's optical permittivity, 9% on 1 value (mark 10%).", "For HfO2 and its alloys alone, the sizes were off by these amounts: static permittivity −31 to +145% (8 values).", "For ZrO2 and its alloys alone, the sizes were off by these amounts: static permittivity −11 to +27% (6 values); optical permittivity +9% (1 value).", "Laboratories differ by up to about half on these permittivities. Stiffnesses, piezoelectric constants, strained films and uncompensated vacancies weren't checked against measurements.", "Against denser k-meshes, in one or two doped cells, the semilocal permittivities, stiffnesses and e33 moved by 0.2% at most, and the shears' e by under 2%, but the one k-point splits tetragonal HfO2's two equal principal values by up to 6%.", "In 16 polar cells VASP, along our DFT code's patterns of shifts, differed on average by 2.9% in the ions' part of ε33, 3.7% in e33 and 0.6% in C33.", "In 3 doped hafnias, the standard deviation between two or three quasi-random arrangements was 0 to 2% in the monoclinic phase's mean static permittivity, 1 to 5% in the polar one's, 18 to 39% in the tetragonal one's and 7 to 43% in e33.", "In 5 doped zirconias, the standard deviation between two or three quasi-random arrangements was 0 to 1% in the monoclinic phase's mean static permittivity, 1 to 10% in the polar one's, 2 to 7% in the tetragonal one's and 3 to 32% in e33."], "phases": {"polar orthorhombic (Pca2₁)": {"mean_static_permittivity": {"r²SCAN+rVV10": 21.0, "r²SCAN": 21.8, "PBEsol": 22.4, "LDA": 21.2}, "static_permittivity_normal_to_the_film": {"r²SCAN+rVV10": 22.0, "r²SCAN": 22.7, "PBEsol": 22.9, "LDA": 21.6}, "static_permittivity_11_22_33": {"r²SCAN+rVV10": [18.9, 22.2, 22.0], "r²SCAN": [19.5, 23.1, 22.7], "PBEsol": [20.2, 24.1, 22.9], "LDA": [19.1, 22.8, 21.6]}, "mean_optical_permittivity": {"r²SCAN+rVV10": 4.68, "r²SCAN": 4.65, "PBEsol": 5.08, "LDA": 5.1}, "e33_C_per_m2": {"r²SCAN+rVV10": -1.39, "r²SCAN": -1.27, "PBEsol": -1.32, "LDA": -1.46}, "e31_C_per_m2": {"r²SCAN+rVV10": -1.47, "r²SCAN": -1.74, "PBEsol": -1.43, "LDA": -1.16}, "e32_C_per_m2": {"r²SCAN+rVV10": -1.54, "r²SCAN": -1.54, "PBEsol": -1.48, "LDA": -1.45}, "e15_C_per_m2": {"r²SCAN+rVV10": -0.24, "r²SCAN": -0.31, "PBEsol": -0.23, "LDA": -0.15}, "e24_C_per_m2": {"r²SCAN+rVV10": 0.55, "r²SCAN": 0.54, "PBEsol": 0.59, "LDA": 0.63}, "d33f_pm_per_V": {"r²SCAN+rVV10": -3.59, "r²SCAN": -3.25, "PBEsol": -3.55, "LDA": -3.82}, "C11_C22_C33_GPa": {"r²SCAN+rVV10": [390, 390, 387], "r²SCAN": [368, 389, 389], "PBEsol": [372, 373, 371], "LDA": [408, 391, 384]}, "C23_C13_C12_GPa": {"r²SCAN+rVV10": [126, 116, 150], "r²SCAN": [126, 108, 139], "PBEsol": [124, 115, 145], "LDA": [132, 131, 163]}, "C44_C55_C66_GPa": {"r²SCAN+rVV10": [95, 91, 127], "r²SCAN": [93, 84, 122], "PBEsol": [87, 84, 120], "LDA": [93, 93, 129]}, "gap_eV": {"r²SCAN+rVV10": 4.16, "r²SCAN": 4.21, "PBEsol": 3.69, "LDA": 3.64, "HSE06": 5.29}, "lattice_constants_A": {"r²SCAN+rVV10": [5.243, 5.022, 5.067], "r²SCAN": [5.259, 5.035, 5.083], "PBEsol": [5.24, 5.023, 5.065], "LDA": [5.193, 4.982, 5.02]}, "what_explains_them_in_r²SCAN+rVV10": {"volume_per_cation_site_A3": 33.36, "density_g_per_cm3": 10.312, "by_element": {"Sr": {"coordination": 6.3, "bond_A": 2.435, "bader_charge_e": 1.59, "mean_born_charge_e": 2.65, "shift_against_O_pm_per_MV_per_cm": 0.7, "shift_against_O_pm_per_percent_of_strain": -2.27}, "Hf": {"coordination": 6.7, "bond_A": 2.128, "bader_charge_e": 2.73, "mean_born_charge_e": 5.17, "shift_against_O_pm_per_MV_per_cm": 0.72, "shift_against_O_pm_per_percent_of_strain": -1.01}, "O": {"coordination": 3.4, "bond_A": 2.129, "bader_charge_e": -1.37, "mean_born_charge_e": -2.59}}, "mean_stress_in_the_plane_GPa": 0.0, "anions'_mean_polar_shift_A": 0.282, "vacancies'_and_guest_anions'_sites": [{"what": "anion vacancy", "bonded_sites": ["Hf", "Hf", "Sr"], "nearest_dopant_A": 2.0}], "effective_polar_frequency_per_cm": 306, "ions'_part_of_the_permittivity_33": {"linear": 17.3, "between fields of ±1 MV/cm": 17.4}, "with_the_ions_clamped": {"e33_C_per_m2": 0.58, "C33_GPa": 441}, "ions'_part_of_e33_C_per_m2": {"linear": -1.97, "between strains of ±0.5%": -1.97}}}, "tetragonal (P4₂/nmc)": {"not_found": "It relaxed to a structure nearer to the polar phase. It ended 0.10 Å rms from the pure polar phase, with 0 atoms over 0.7 Å from its sites, and 7% of the way to the antipolar phase."}, "monoclinic (P2₁/c)": {"orientation": "It has its long axis (when stress-free) along the film's normal and its twofold axis in the film's plane.", "mean_static_permittivity": {"r²SCAN+rVV10": 17.4, "r²SCAN": 17.9, "PBEsol": 18.3, "LDA": 17.5}, "static_permittivity_normal_to_the_film": {"r²SCAN+rVV10": 14.9, "r²SCAN": 15.3, "PBEsol": 15.6, "LDA": 14.7}, "static_permittivity's_principal_values": {"r²SCAN+rVV10": [14.5, 18.7, 19.1], "r²SCAN": [14.9, 19.2, 19.5], "PBEsol": [15.2, 19.7, 20.1], "LDA": [14.4, 18.7, 19.3]}, "mean_optical_permittivity": {"r²SCAN+rVV10": 4.56, "r²SCAN": 4.52, "PBEsol": 4.92, "LDA": 4.95}, "gap_eV": {"r²SCAN+rVV10": 4.36, "r²SCAN": 4.44, "PBEsol": 3.86, "LDA": 3.78, "HSE06": 5.46}, "lattice_constants_A": {"r²SCAN+rVV10": [5.243, 5.022, 5.259], "r²SCAN": [5.259, 5.035, 5.29], "PBEsol": [5.24, 5.023, 5.274], "LDA": [5.193, 4.982, 5.22]}, "what_explains_them_in_r²SCAN+rVV10": {"angles_deg": [98.5, 90.0, 90.0], "volume_per_cation_site_A3": 34.24, "density_g_per_cm3": 10.047, "by_element": {"Sr": {"coordination": 5.6, "bond_A": 2.391, "bader_charge_e": 1.59, "mean_born_charge_e": 2.68, "shift_against_O_pm_per_MV_per_cm": 0.55}, "Hf": {"coordination": 6.6, "bond_A": 2.122, "bader_charge_e": 2.72, "mean_born_charge_e": 5.11, "shift_against_O_pm_per_MV_per_cm": 0.42}, "O": {"coordination": 3.4, "bond_A": 2.124, "bader_charge_e": -1.36, "mean_born_charge_e": -2.56}}, "mean_stress_in_the_plane_GPa": -0.9, "vacancies'_and_guest_anions'_sites": [{"what": "anion vacancy", "bonded_sites": ["Hf", "Hf", "Sr"], "nearest_dopant_A": 2.1}], "effective_polar_frequency_per_cm": 341, "ions'_part_of_the_permittivity_33": {"linear": 10.5, "between fields of ±1 MV/cm": 10.5}}}}, "r²SCAN+rVV10_structure_of_the_polar_phase": {"cell_A": [[10.487, 0.0, 0.0], [0.0, 10.045, 0.0], [-0.008, -0.002, 10.134]], "fractional_positions": {"Sr": "0.9997 0.0127 0.0024", "Hf": "0.9813 0.9898 0.5012; 0.0138 0.7595 0.7538; 0.0143 0.7574 0.2492; 0.9827 0.4851 0.9974; 0.9810 0.4957 0.5033; 0.0150 0.2601 0.7432; 0.0099 0.2674 0.2696; 0.7671 0.9886 0.7487; 0.7658 0.9891 0.2487; 0.7380 0.7612 0.0015; 0.7328 0.7595 0.5003; 0.7649 0.4897 0.7510; 0.7648 0.4923 0.2481; 0.7290 0.2558 0.9995; 0.7288 0.2559 0.4990; 0.4827 0.9877 0.0002; 0.4812 0.9884 0.5009; 0.5175 0.7576 0.7507; 0.5160 0.7586 0.2505; 0.4885 0.4944 0.9988; 0.4828 0.4913 0.4981; 0.5169 0.2569 0.7477; 0.5148 0.2567 0.2499; 0.2638 0.9853 0.7536; 0.2638 0.9870 0.2541; 0.2340 0.7547 0.9996; 0.2304 0.7580 0.5009; 0.2662 0.4933 0.7460; 0.2653 0.4909 0.2468; 0.2520 0.2631 0.9887; 0.2351 0.2566 0.4976", "O": "0.8645 0.8508 0.8707; 0.8810 0.8523 0.6240; 0.8670 0.8554 0.3779; 0.8739 0.8414 0.1320; 0.9336 0.5844 0.8197; 0.8141 0.5898 0.5707; 0.9317 0.5871 0.3212; 0.8145 0.5822 0.0654; 0.8668 0.3483 0.8756; 0.8805 0.3557 0.6242; 0.8639 0.3554 0.3782; 0.8881 0.3488 0.1272; 0.9282 0.0920 0.7870; 0.8097 0.0840 0.5556; 0.9374 0.0867 0.3084; 0.8023 0.0950 0.0767; 0.6158 0.8947 0.8769; 0.6303 0.8939 0.6250; 0.6148 0.8934 0.3757; 0.6300 0.8957 0.1255; 0.6823 0.6583 0.8187; 0.5643 0.6599 0.5678; 0.6826 0.6588 0.3194; 0.5672 0.6605 0.0710; 0.6162 0.3947 0.8730; 0.6315 0.3939 0.6243; 0.6147 0.3944 0.3740; 0.6341 0.3925 0.1247; 0.6788 0.1573 0.8192; 0.5627 0.1583 0.5697; 0.6801 0.1596 0.3191; 0.5540 0.1617 0.0671; 0.3702 0.8521 0.8767; 0.3801 0.8541 0.6275; 0.3660 0.8518 0.3772; 0.3850 0.8558 0.1260; 0.4332 0.5903 0.8194; 0.3159 0.5894 0.5684; 0.4310 0.5870 0.3158; 0.3153 0.5831 0.0673; 0.3718 0.3579 0.8684; 0.3833 0.3534 0.6208; 0.3639 0.3542 0.3704; 0.3871 0.3564 0.1210; 0.4244 0.0940 0.8253; 0.3129 0.0886 0.5721; 0.4303 0.0886 0.3210; 0.2947 0.0865 0.0706; 0.1279 0.8815 0.8701; 0.1288 0.8968 0.6248; 0.1150 0.8932 0.3775; 0.1423 0.8760 0.1345; 0.1806 0.6525 0.8208; 0.0653 0.6603 0.5728; 0.1830 0.6558 0.3242; 0.0701 0.6440 0.0767; 0.1212 0.3917 0.8756; 0.1341 0.3936 0.6238; 0.1162 0.4000 0.3767; 0.1313 0.3551 0.1227; 0.1709 0.1510 0.8338; 0.0630 0.1658 0.5588; 0.1788 0.1585 0.3169"}}, "run_times": ["one phase's search with PET-MAD, and its r²SCAN+rVV10 relaxations in our DFT code, 6 runs (95 atoms): 542 to 3,605 s each on 4 vCPUs (AMD EPYC).", "one phase's r²SCAN+rVV10 relaxations in our DFT code as a clamped film, with starts and steps from PET-MAD, 3 runs (95 atoms): 137 to 285 s each on 8 vCPUs (AMD EPYC, Intel Xeon).", "r²SCAN+rVV10 relaxations and responses to fields and strains, for 2 phases, in our DFT code (95 atoms): 2,733 s on 16 vCPUs (Intel Xeon).", "the phases relaxed again in r²SCAN, in our DFT code, with steps from PET-MAD (95 atoms): 358 s on 8 vCPUs (Intel Xeon).", "r²SCAN relaxations and responses to fields and strains, for 2 phases, in our DFT code (95 atoms): 1,902 s on 16 vCPUs (Intel Xeon 6975P-C).", "the phases relaxed again in PBEsol, in our DFT code, with steps from PET-MAD (95 atoms): 197 s on 8 vCPUs (AMD EPYC 9755).", "PBEsol relaxations and responses to fields and strains, for 2 phases, in our DFT code (95 atoms): 2,313 s on 16 vCPUs (Intel Xeon Platinum 8375C).", "the phases relaxed again in LDA, in our DFT code, with steps from PET-MAD (95 atoms): 155 s on 8 vCPUs (Intel Xeon).", "LDA relaxations and responses to fields and strains, for 2 phases, in our DFT code (95 atoms): 898 s on 16 vCPUs (AMD EPYC 9R45).", "HSE06 single points in our DFT code, with a search for lower electronic states (95 atoms): 866 s on 16 vCPUs (Intel Xeon)."]}